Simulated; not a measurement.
{"formula": "FeCr2O4", "space_group": "I4_1/amd", "property": "Bader charges", "method": {"name": "r²SCAN+U (U = 2.5 eV on Fe and 1 eV on Cr), with Bader's analysis of the density", "program": "our DFT code", "known_error": "In our tests on over 100 crystals, our DFT code's and VASP's mean charges of an element differed by 0.01 e in the median, and by about 0.3 e at most, in perchlorates, where our DFT code's match a calculation with all the electrons."}, "notes": ["A Bader charge is not an oxidation state: in a salt it's usually smaller, and in an alloy it also counts how the atoms share the space.", "Our own script averages the atoms' charges, and gives any maximum of the density on a bond between two like atoms of a non-metal or metalloid to those atoms.", "The remaining notes are on the crystal's structure and ground state.", "In our tests on oxides, the gap in r²SCAN with a U missed measured ones by 0.5 eV on average, and was about as often too wide as too narrow.", "r²SCAN+U can choose the wrong magnetic order, or give one to a crystal that really has none.", "With a U, an order of the d orbitals can distort a crystal far more than it really does."], "caution": "The crystal's structure or ground state is in some doubt; see the notes after the results.", "values": {"mean_charges_e": {"Fe": 1.44, "Cr": 1.85, "O": -1.29}, "mean_basin_volumes_Å3": {"Fe": 11.4, "Cr": 7.7, "O": 11.8}}, "structure": {"origin_choice": 2, "cell": {"a": 5.895, "c": 8.522}, "sites": [["Fe", "4a", 0, 0.75, 0.125], ["Cr", "8d", 0, 0, 0.5], ["O", "16h", 0, 0.0228, 0.2658]], "relaxed_in": "r²SCAN+U (U = 2.5 eV on Fe and 1 eV on Cr)", "starting_structure": "a measured one from the Crystallography Open Database"}, "ground_state": {"method": "r²SCAN+U", "program": "our DFT code", "energy_above_hull_meV_per_atom": 0, "magnetic_order": "ferrimagnetic"}, "notes_on_the_results": {"notes": ["The remaining notes are on the crystal's structure and ground state.", "The crystal's relaxation began in space group Fd-3m with 14 atoms in the primitive cell, and didn't keep that symmetry.", "Learned potentials relaxed some other structures of this formula and put them higher, and DFT didn't calculate them, so one may still be lower.", "The lowest calculated mixture of competing phases rests on the fitted energy of Fe, with which that metal's compounds are usually off by 0.1 eV for each of its atoms, and seldom by over 0.3. Alloys and other metal-rich compounds of Fe are left out in r²SCAN+U, and one of them might lower the mixture."]}, "run_times": {"this_property": ["Our DFT code, r²SCAN+U single point with Bader charges (14 atoms, 245 k-points, spin-polarised): 26 s on 4 vCPUs (AMD EPYC)."]}}